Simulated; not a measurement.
{"formula": "Y2ScIr2", "space_group": "P4/mbm", "property": "orbital make-up of the electronic states", "method": {"name": "r²SCAN, with Löwdin's projections of the states", "program": "our DFT code", "known_error": "In our tests on 61 crystals, our DFT code and VASP agreed within 0.05 eV on a centre and 1 point on a share nine times in ten, but another choice of orbitals often changes a share by 10 to 60% of itself, and typically moves a centre by 0.1 eV, or by 0.3 for an early metal's d and 0.7 for a metal's p."}, "notes": ["Our DFT code projects the states on free atoms' orbitals, made orthogonal by Löwdin's method, and our own script averages over energy, so counts and shares are approximate.", "A shell's centre is the mean energy of the middle 80% of its filled states, over all its element's atoms, and its marks are the means around their 10% and 90% points. Its count includes its share of the bonds, so a formally empty shell has one too.", "Energies are from the Fermi level, and states are counted down to −12 eV, or −17 for Y 4d and Sc 3d. A shell may have gaps between its marks, so its centre is a mean and needn't be a level. Weight in a distant band can pull a mark far out, and the centre too.", "Densities of states are of both spins, and are converged to about 5%, except beside narrow peaks and in dips. Those at the Fermi level are averaged over about 0.1 eV, so beside a steep edge they take in its tail.", "The rest of the states lies in shells that aren't named, such as most elements' outer s, or in no orbital, as between the atoms. Most metals' empty p shells aren't projected on, so their neighbours' counts and shares take in part of that weight.", "The d shells of Y and Sc are wide enough to take in part of the neighbours' states, so their weight in the filled states and at the Fermi level can be too high.", "These states are calculated without spin–orbit coupling, which would split Ir 5d."], "structure": {"cell": {"a": 7.197, "c": 4.18}, "sites": [["Y", "4g", 0.1725, 0.6725, 0], ["Sc", "2b", 0, 0, 0.5], ["Ir", "4h", 0.3671, 0.8671, 0.5]], "relaxed_in": "r²SCAN", "starting_structure": "a calculated one from the Open Quantum Materials Database"}, "values": {"filled_shells": {"Y 4d": {"electrons_per_atom": 2.0, "centre_eV": -2.53, "lower_mark_eV": -4.2, "upper_mark_eV": -0.5}, "Sc 3d": {"electrons_per_atom": 1.7, "centre_eV": -1.86, "lower_mark_eV": -3.7, "upper_mark_eV": -0.3}, "Ir 5d": {"electrons_per_atom": 8.2, "centre_eV": -2.58, "lower_mark_eV": -3.7, "upper_mark_eV": -1.3}}, "states_at_the_fermi_level_per_eV_per_atom": 0.56, "mean_states_per_eV_per_atom_in_ranges_from_the_fermi_level": {"−1.5 to 0 eV": 0.63, "−0.3 to 0 eV": 0.63, "0 to 0.3 eV": 0.5, "0 to 1.5 eV": 1.02}, "shares_at_the_fermi_level_percent": {"Y 4d": 35, "Ir 5d": 23, "Sc 3d": 19, "the rest": 23}, "states_at_the_fermi_level_per_eV_per_atom_of_its_element": {"Y 4d": 0.49, "Sc 3d": 0.53, "Ir 5d": 0.32}}, "ground_state": {"method": "r²SCAN", "program": "our DFT code", "energy_above_hull_meV_per_atom": 97, "magnetic_order": "none"}, "notes_on_the_results": {"notes": ["Within 1.5 eV of the Fermi level the density of states, per eV and atom and averaged over about 0.1 eV, is highest (1.59) at +1.25 eV. Within 1.5 eV of the Fermi level it is lowest (0.26) at −0.40 eV."]}, "run_times": {"this_property": ["Our DFT code, r²SCAN single point with density of states (10 atoms, 225 k-points, 1,296-point k-mesh for the density of states): 22 s on 16 vCPUs (Intel Xeon)."]}}